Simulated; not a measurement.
{"formula": "Ca2Al2Sn2O9", "space_group": "Pbcn", "property": "point defect", "of": {"defect": "La on Ca's site"}, "method": {"name": "HSE06 supercell at one k-point, with the atoms held where r²SCAN left them after a search in PBEsol, and corrected for its size", "program": "VASP 6.6.1, with our DFT code for the band gap and the permittivities, and pydefect 0.10.1 for the correction"}, "notes": ["Charges from +1 to −1 were calculated, in a supercell of 120 atoms whose images lie 10.5 Å apart. There, at one mean-value k-point, away from Γ, VASP relaxed eleven defect structures with PBEsol, and then, with r²SCAN, the best at each charge that the defect held. A relaxation stops, often at its first step in the second functional, once it is predicted to gain under 4 meV more in the first or 8 meV in the second, and that gain is counted. One that runs out of steps may have up to 50 meV left. The size correction (after Kumagai and Oba) uses a static permittivity of 9.0 to 9.9 by axis.", "Only the nearest neighbours are listed, so longer bonds may be left out.", "The remaining notes are on the crystal's structure and ground state.", "The gap in r²SCAN is typically 20 to 30% too narrow, by our tests."], "caution": "Some of these results are doubtful; see the notes after them.", "structure": {"cell": {"a": 8.995, "b": 5.5, "c": 14.914}, "sites": [["Ca", "8d", 0.0669, 0.1376, 0.1459], ["Al", "8d", 0.1568, 0.3093, 0.5286], ["Sn", "8d", 0.1554, 0.3661, 0.834], ["O", "4c", 0, 0.4732, 0.25], ["O", "8d", 0.0146, 0.2279, 0.9259], ["O", "8d", 0.1618, 0.3089, 0.4095], ["O", "8d", 0.1674, 0.0353, 0.7723], ["O", "8d", 0.2271, 0.4199, 0.0717]], "relaxed_in": "r²SCAN", "starting_structure": "a measured one from the Crystallography Open Database"}, "values": {"host_band_gap_eV": 4.84, "stable_charges": [1, 0], "further_charges_may_be_stable": true, "transition_levels": [{"charges": "+1/0", "above_valence_band_eV": 4.78, "below_conduction_band_eV": 0.06, "kind": "shallow donor"}]}, "ground_state": {"method": "r²SCAN", "program": "our DFT code", "energy_above_hull_meV_per_atom": 0, "magnetic_order": "none"}, "notes_on_the_results": {"notes": ["VASP then ran HSE06 on two of the defect's structures and on the perfect cell, with the atoms held. Those are the states that were stable in r²SCAN or might become so, with any other spin that lay lowest in PBEsol but that neither of the two could hold, and the hybrid hasn't tested any other charge. The valence-band top is the perfect cell's highest level, moved by r²SCAN's step from its k-point to the true top, and the gap of 4.8 eV is HSE06's by our DFT code. These values leave out spin–orbit coupling, which hardly changes the ground state's gap.", "As the Fermi level rises through the gap, the defect's charge goes from +1 to 0. (+1/0) is shallow: no deeper state of its electron was found, and a hydrogen-like model with a calculated band mass of 0.4 free-electron masses binds it by roughly 0.061 eV. No negative state was found to be stable in the gap (but no starting structure put a second electron into the first one's distortion).", "Counting from the valence-band top, the study from r²SCAN's energies, in the same gap, has (+1/0) at 4.57 eV. That study's energy at a charge of 0 isn't plain r²SCAN's, whose self-interaction tends to spread a carrier. The trapped electron's energy is taken from its orbital, as calculated in the same structure without that carrier. Not all of that study's levels are settled.", "At a charge of +1, it has 7 O at 2.35 to 2.65 Å, where Ca had 7 O at 2.30 to 2.61 Å.", "Where La has a partly filled d or f shell, its levels are less sure, since its structures and spins come from semilocal functionals, and a hybrid too can misplace such a shell. At a charge of −1 the extra electrons spread widely from each of the search's usual starting structures that settled in PBEsol, whose conduction band lies too low. So four distorted starting structures were relaxed again at a k-point where that band lies 0.77 eV higher. The lowest structure that kept those electrons localised was relaxed in r²SCAN at the usual k-point, and kept them there too.", "A shallow level's depth isn't the hybrid's own, since the model takes its mass and permittivity from the study in r²SCAN. HSE06 often makes so wide a gap too narrow, by a few tenths of an eV or, in the widest, by over 2 eV, so levels may lie further from one edge or both than is given, and one just inside the true gap may be missed."], "on_the_method": {"known_error": "Twenty donors' levels were 0.13 eV from measured ones on average, but the eight deeper than 0.1 eV were 0.3 off and the worst 1.2."}}, "run_times": {"this_property": ["Our DFT code, HSE06 single point with band energies (60 atoms, 8 k-points, bands at 1 k-point): 2.9 min on 32 vCPUs (Intel Xeon).", "Our DFT code, r²SCAN single point with band energies (60 atoms, 30 k-points, bands at 4 k-points): 17 s on 16 vCPUs (Intel Xeon).", "Our DFT code, r²SCAN DFPT Γ-point phonons, permittivity and Born charges with their ground state (60 atoms, 12 k-points, further k-points of its own for the field's response): 10 s on one H100 GPU.", "pydefect, finite-size charge corrections, 19 runs: 2 to 5 s each on 4 vCPUs (AMD EPYC), summing to 54 s.", "Its runs, timed or not, include those on the perfect crystal, and the semilocal search for the defect's structures."]}}